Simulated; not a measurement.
{"formula": "Y2ZnSe4", "space_group": "Fd-3m", "property": "surface energy and band edges", "of": {"face": "(1 1 1)", "termination": "half a plane of Y, with Zn at 0.82 Å beneath it as cut"}, "method": {"name": "r²SCAN+rVV10 on a slab, with HSE06 for the band edges that are marked so", "program": "dft", "known_error": "In our tests on ten faces, ionisation energies were on average 0.4 eV off in HSE06 and 0.8 in r²SCAN, and up to 1.1 and 1.7 too low (MgO), and seven faces' affinities 0.3 and 0.4 eV off on average, and up to 0.9 and 1.2; the surface energy is untested."}, "notes": ["The cut leaves half of one plane on each side, and a face that ends in a whole plane can have very different values.", "The cut breaks 5.3 Y–Se (2.84 Å) and 3.5 Zn–Se (2.49 Å) bonds per nm², for the two new faces together.", "The slab is bare and stoichiometric. A learned potential (PET-OMat) chose its cut and starting positions, from which r²SCAN+rVV10 relaxed it, with its middle held. A reconstruction may have been missed.", "The remaining notes are on the crystal's structure and ground state.", "A real form can lie above another if it is made at high pressure or temperature. DFT can also misrank two forms, as r²SCAN puts rutile above anatase, and hcp Co above bcc."], "caution": "Some of these results are doubtful; see the notes after them.", "values": {"surface_energy_J_per_m2": 0.74, "ionisation_energy_eV": 4.67, "electron_affinity_eV": 4.05, "ionisation_energy_hse06_eV": 4.92, "electron_affinity_hse06_eV": 3.86, "gap_at_face_eV": 0.62, "tensile_surface_stress_averaged_over_directions_N_per_m": -0.4, "outer_atoms_move_out_from_slab_middle_A": {"Y": -0.28}}, "structure": {"origin_choice": 2, "cell": {"a": 11.412}, "sites": [["Y", "16c", 0, 0, 0], ["Zn", "8b", 0.375, 0.375, 0.375], ["Se", "32e", 0.2492, 0.2492, 0.2492]], "relaxed_in": "r²SCAN+rVV10", "starting_structure": "a calculated one from the Materials Project", "slab": {"atoms": 84, "thickness_A": 19.8, "surface_cell": {"a": 8.07, "b": 13.98, "gamma": 90.0}}}, "ground_state": {"method": "r²SCAN+rVV10", "program": "dft", "energy_above_hull_meV_per_atom": 47, "magnetic_order": "none"}, "notes_on_the_results": {"notes": ["Relaxing forms new Zn–Se bonds of 2.78 Å in place of severed ones.", "It moves Zn atoms by up to 1.8 Å, so the values are of a face that has rearranged, and may no longer end as it was cut.", "The remaining notes are on the crystal's structure and ground state.", "Another structure of this formula, one built by analogy with a form of Y₂ZnS₄, in space group Pnma, lies 24 meV per atom below the crystal.", "At its size, the gap in r²SCAN+rVV10 is typically 20 to 40% too narrow, by our tests, and can be under half the real one."]}, "run_times": {"this_property": ["The learned potential PET-OMat, first guess at the structure, which DFT may not use (14 atoms): 9 s on 4 vCPUs (Intel Xeon).", "The learned potential PET-OMat, screening and relaxations of candidate slabs, 3 runs (at most 128 atoms): from 1.8 min (1 face) to 6.6 min (8 faces) on 16 vCPUs (AMD EPYC), summing to 10 min.", "r²SCAN+rVV10 single point, 22 runs: from 19 s (42 atoms, 4 k-points, cell with vacuum) to 6.1 min (84 atoms, 28 k-points, cell with vacuum) on 16 vCPUs (AMD EPYC), summing to 35 min.", "r²SCAN+rVV10 single point, 2 runs (14 atoms): 40 s (96 k-points) and 45 s (108 k-points) on 4 vCPUs (Intel Xeon).", "r²SCAN+rVV10 relaxation in a fixed cell, 6 runs (6 k-points, cell with vacuum): from 53 s (42 atoms, 6 steps) to 4.5 min (84 atoms, 10 steps) on 16 vCPUs (AMD EPYC), summing to 11 min.", "r²SCAN+rVV10 single point with band energies, 3 runs (bands at 14 k-points, cell with vacuum): from 2.5 min (70 atoms, 12 k-points) to 4.6 min (84 atoms, 8 k-points) on 16 vCPUs (AMD EPYC), summing to 9.7 min.", "r²SCAN+rVV10 single point with band energies (14 atoms, 4×4×4 k-mesh, bands at 1 k-point): 16 s on 4 vCPUs (Intel Xeon).", "HSE06 single point (14 atoms, 4×4×4 k-mesh): 30 s on 16 vCPUs (Intel Xeon).", "HSE06 single point, 3 runs (cell with vacuum): from 2.2 min (56 atoms, 2 k-points) to 3.0 min (56 atoms, 4 k-points) on 16 vCPUs (AMD EPYC), summing to 7.5 min.", "Together these used 20 vCPU-hours.", "These runs were for 6 cuts of its faces together."]}}